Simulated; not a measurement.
{"formula": "AgSeCl5", "space_group": "C2/c", "property": "Bader charges", "method": {"name": "r²SCAN+rVV10, with Bader's analysis of the density", "program": "our DFT code", "known_error": "In our tests on over 100 crystals, our DFT code's and VASP's mean charges of an element differed by 0.01 e in the median, and by about 0.3 e at most, in perchlorates, where our DFT code's match a calculation with all the electrons."}, "notes": ["Sites are numbered by element in the order of the structure's list, and are given only where an element's atoms differ by 0.05 e or more.", "A Bader charge is not an oxidation state: in a salt it's usually smaller, and in an alloy it also counts how the atoms share the space.", "Our own script averages the atoms' charges, and gives any maximum of the density on a bond between two like atoms of a non-metal or metalloid to those atoms.", "The remaining notes are on the crystal's structure and ground state.", "r²SCAN+rVV10 puts Cu's and Ag's filled d levels too high, so such a compound's gap is typically 1 to 2 eV too narrow, and can close."], "caution": "The crystal's structure or ground state is in some doubt; see the notes after the results.", "values": {"mean_charges_e": {"Ag": 0.55, "Se": 1.29, "Cl": -0.37}, "charges_of_unlike_sites_e": {"Cl1": -0.5, "Cl2": -0.25, "Cl3": -0.42}, "mean_basin_volumes_Å3": {"Ag": 24.4, "Se": 14.5, "Cl": 29.1}}, "structure": {"cell": {"a": 9.844, "b": 13.353, "c": 6.331, "beta": 117.16}, "sites": [["Ag", "4a", 0, 0, 0], ["Se", "4e", 0, 0.413, 0.25], ["Cl", "4e", 0, 0.8673, 0.25], ["Cl", "8f", 0.1471, 0.3067, 0.1981], ["Cl", "8f", 0.1745, 0.4286, 0.6735]], "relaxed_in": "r²SCAN+rVV10", "starting_structure": "a calculated one from the Alexandria database"}, "ground_state": {"method": "r²SCAN+rVV10", "program": "our DFT code", "energy_above_hull_meV_per_atom": 66, "magnetic_order": "none"}, "notes_on_the_results": {"notes": ["The remaining notes are on the crystal's structure and ground state.", "Another structure of this formula, one from Alexandria in space group P-1, lies 7 meV per atom below the crystal."]}, "run_times": {"this_property": ["Our DFT code, r²SCAN+rVV10 single point with Bader charges (14 atoms, 105 k-points): 14 s on 16 vCPUs (Intel Xeon)."]}}